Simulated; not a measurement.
{"film": "amorphous In–Zn oxide (In:Zn = 2:1)", "defect": "two added H, from a split H₂", "method": "Plane-wave PAW DFT in VASP 6.6.1, with the potentials In_d, Ga_d_GW, Zn, O and H, at 450 eV, in a periodic amorphous cell of about 72 metal atoms, made self-consistent at the one k-point (¼, ¼, ¼). Each run begins with a rough one in PBEsol, which in a charged cell gives a BRMIX warning, as it starts from neutral atoms. Every run is a single point at a structure that r²SCAN relaxed in our DFT code, in a cell that a learned potential had quenched. A defect's structure is a minimum from a search about one site. It needn't be the lowest there, nor its charge the stable one. The cell has one defect for about 100 O, and a uniform background cancels any charge. Its O are matched to the perfect film's by the least movement, which also names any vacant site, and a distance from the defect is from the nearest of that site and its H. r²SCAN and LAK are meta-GGAs, and HSE06 is a screened hybrid. A shift is a core electron's binding energy, as XPS sees it, less its element's mean in the perfect cell. An initial-state shift has no hole, and is that of the depth of r²SCAN's 1s level, for the metals too. A shift with the hole comes from the cost in total energy of taking an electron from one atom's O 1s, In 3d, Ga 2p or Zn 2p shell and out of the cell, while the valence electrons relax, without spin, and the atoms and the other core electrons are held. That cost less the 1s level's depth is set against its mean over eight O, or two atoms of that metal, drawn at random from the perfect cell, and the difference is added to the initial-state shift. A defect's cell is aligned with the perfect one on the levels of the half of the atoms that lie furthest from the defect. The atoms described are any hydroxyl's O, the nearest metal to any H on metal and, where electrons are trapped, the nearby metal or pair of metals whose spheres gain most s electrons in r²SCAN. Beside an H, those must also match the metals that hold the electrons in our DFT code. If that leaves no O or no metal, the most changed one is added, which is that within 4 Å whose 1s level the defect moves most, up or down. In, Ga and Zn count as bonded to O within 2.65, 2.35 and 2.5 Å, and to H within 2.45, 2.2 and 2.25, and H to O within 1.3.", "film's_making": "The film is modelled by 8 cubic, periodic and stoichiometric cells of 168 atoms, with no surface and no hydrogen of their own. A learned potential cooled each from a melt, at 30 K/ps from 1,900 to 700 K, at no pressure. Most compositions were cooled more slowly, but those like this one then tend to crystallise. r²SCAN relaxed the cells to zero pressure, though a cube keeps a shear stress of about 1 GPa, and aged them: it put a vacancy (neutral, and +2) or a proton at each O, or a hydride beside each metal atom, relaxed, undid that and relaxed again, and kept any form that was over 0.04 eV lower with no O–O or metal–metal bond. A wider search can still find lower ones. A sputtered or ALD film isn't made so, and its structure may differ.", "known_errors": "An initial-state shift can have the wrong sign beside a defect: in our first 450 or so defects, r²SCAN's hole added 0.4 to 1.0 eV at a hydroxyl, and took 0.3 to 1.0 eV from a metal with trapped electrons, 0.2 ± 0.1 from a hydride's metal and 0.1 ± 0.2 from an O beside a vacancy. Beside a charged defect that was alone, with no free carriers, the shifts would be roughly 0.2 eV higher for each positive charge and lower for each negative one, which can be 100% of them, and that isn't added. The few drawn atoms leave the zero of the shifts with a hole unsure by about 0.04 eV, or 8% of a shift of 0.5 eV. In five defects' cells, a cutoff of 600 eV or four k-points moved r²SCAN's shifts by at most 0.01 eV, or 2% of their mean size. Between gases, such shifts were within about 5% of those of PySCF with all electrons, though each metal had only two or three gases. No larger cell was tried, and no second code has repeated a film.", "lab_check": "Against hydroxyls' measured O 1s shifts in eight crystalline hydroxides and oxyhydroxides, r²SCAN's were 14% (0.16 eV) off on average, mostly too small, which passes our bar of 25%. LAK's and HSE06's were 12% off. In amorphous InGaZnO₄, ZnGa₂O₄ and ZnAl₂O₄, seven separations of O 1s from a metal's line, less the same in that metal's own oxide, were 92% (0.23 eV) off in r²SCAN, which misses that bar, though the sources themselves scatter by 0.1 to 0.3 eV. The shifts of metal–metal bonds in GaSe and InSe had the right sign and were 33% too small, but are too few for a test. No shift at a vacancy or a hydride was checked.", "series": "XPS shifts: split H₂ molecules in amorphous In–Zn oxide (In:Zn = 2:1)", "cell": {"name": "cell 2, site 106", "atoms_with_no_defect": "In48 Zn24 O96", "side_Å": 13.0, "film's_density_g/cm³": 6.48}, "charge": "0", "hydrogen_is": "one H on metal and a hydroxyl", "atoms_within_4_Å_of_the_defect_or_described_below,_by_their_numbers_in_this_cell,_xyz_in_Å": "H 168: 0.00 0.00 0.00; H 169: 0.50 0.35 1.10; O 106: -0.32 -0.26 -0.93; Zn 68: 2.31 0.14 1.23; In 14: 0.24 2.29 1.43; O 97: 1.00 1.25 3.32; Zn 62: -0.19 1.57 -1.96; O 78: 2.33 2.19 0.89; In 34: -2.39 -0.75 -0.72; In 18: 1.34 -1.60 -1.58; O 103: 2.63 -0.02 -0.90; O 107: -0.77 2.83 -0.45; O 141: 2.71 -1.55 2.15; O 126: -1.55 2.33 2.57; O 146: -0.56 -2.55 2.06; O 94: -2.89 -0.53 1.44; O 150: -3.22 1.25 -0.50; Zn 54: 2.80 2.06 -0.98; O 99: 1.33 2.78 -1.95; Zn 69: -3.00 1.37 1.64; O 73: -0.16 -2.43 -2.81; O 120: -0.71 0.78 -3.64; Zn 49: 1.72 -0.01 4.79; In 3: -1.03 1.42 4.54; O 112: 4.42 0.44 1.20; In 0: -2.22 -1.75 3.08; O 138: 1.15 4.10 2.26; In 39: 1.34 -3.09 2.91", "atoms": [{"line": "O 1s of atom 106", "is": "a hydroxyl's O", "neighbours_(and_how_many_O_each_metal_has)": "Zn at 2.10 Å (4 O), In at 2.15 Å (5 O), In at 2.23 Å (5 O); H at 1.016 and 2.27 Å", "from_the_defect_Å": 1.02, "in_the_perfect_film": "Zn at 1.97 Å (4 O), In at 2.12 Å (6 O), In at 2.21 Å (5 O)", "moved_from_there_Å": 0.5, "initial-state_shift_in_r²SCAN_eV": 1.57, "of_which_the_change_from_the_perfect_film_eV": 1.46, "shift_with_the_hole_eV": {"r²SCAN": 1.99, "LAK": 2.09, "HSE06": 2.04}}, {"line": "Zn 2p of atom 68", "is": "the nearest metal to an H on metal", "neighbours": "O at 1.96, 2.07, 2.14 and 2.16 Å; H at 1.82 Å; nearest metal Zn at 2.96 Å", "from_the_defect_Å": 1.82, "in_the_perfect_film": "O at 1.93, 1.96, 2.07 and 2.13 Å; nearest metal Zn at 2.91 Å", "moved_from_there_Å": 0.16, "initial-state_shift_in_r²SCAN_eV": 0.23, "of_which_the_change_from_the_perfect_film_eV": -0.03, "shift_with_the_hole_eV": {"r²SCAN": 0.11, "LAK": 0.14, "HSE06": 0.1}}], "other_atoms_within_4_Å": {"columns": "the atom (and its neighbours), its distance from the defect in Å, its initial-state shift in r²SCAN, and the change in that from the perfect film, in eV", "rows": ["In 14 (5 O and 1 H, was 5 O) 1.98 0.15 -0.15", "O 97 (In3Zn) 2.45 -0.44 -0.31", "Zn 62 (4 O) 2.51 0.74 0.43", "O 78 (In2Zn2) 2.60 -0.21 -0.27", "In 34 (5 O, was 6 O) 2.61 0.40 0.30", "In 18 (5 O) 2.62 0.29 0.17", "O 103 (In2Zn2) 2.77 0.30 0.15", "O 107 (In3Zn) 2.97 0.42 0.14", "O 141 (In2Zn) 3.10 -0.33 -0.15", "O 126 (In2Zn2) 3.20 0.29 0.00", "O 146 (In2Zn) 3.24 -0.41 0.05", "O 94 (In3Zn) 3.28 0.16 0.20", "O 150 (In3Zn) 3.48 0.48 0.28", "Zn 54 (4 O) 3.54 0.35 0.01", "O 99 (InZn3) 3.65 0.29 0.13", "Zn 69 (4 O) 3.68 0.07 0.23", "O 73 (In3Zn) 3.72 -0.20 0.06", "O 120 (InZn3) 3.79 0.30 0.08", "Zn 49 (4 O) 3.90 -0.43 -0.17", "In 3 (6 O) 3.91 -0.28 -0.10", "O 112 (In2Zn2) 3.92 -0.16 0.02", "In 0 (5 O) 3.97 -0.18 0.06", "O 138 (In4) 3.98 -0.21 -0.03", "In 39 (6 O) 3.98 -0.46 -0.05"]}, "initial-state_shifts_in_r²SCAN_of_the_cell's_95_O_other_than_a_hydroxyl's": {"mean_change_from_the_perfect_film_of_the_14_within_4_Å_eV": 0.03, "greatest_eV": {"here": 0.69, "at_the_same_sites_in_the_perfect_film": 0.72}, "number_over_+0.8_eV": {"here": 0, "at_the_same_sites_in_the_perfect_film": 0}}, "mean_seconds_for_one_hole_on_16_vCPUs,_with_the_last_two_starting_from_r²SCAN's_orbitals": {"the start in PBEsol": 296, "r²SCAN": 530, "LAK": 637, "HSE06": 2594}, "run_times": ["r²SCAN ground state, with core levels and field gradients, in VASP, 2 runs (168 to 170 atoms): 731 to 809 s each on 16 vCPUs (AMD EPYC).", "single points with a core hole in r²SCAN, then LAK, then HSE06, in VASP, 2 runs (170 atoms): 3,891 to 4,226 s each on 16 vCPUs (AMD EPYC).", "LAK ground state, with core levels and field gradients, in VASP (170 atoms): 830 s on 16 vCPUs (AMD EPYC).", "HSE06 ground state, with core levels and field gradients, in VASP (170 atoms): 2,814 s on 16 vCPUs (Intel Xeon)."]}